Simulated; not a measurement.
{"formula": "Sc3Ni4Sn2Si2", "space_group": "Immm", "property": "Bader charges", "method": {"name": "r²SCAN, with Bader's analysis of the density", "program": "our DFT code", "known_error": "In our tests on over 100 crystals, our DFT code's and VASP's mean charges of an element differed by 0.01 e in the median, and by about 0.3 e at most, in perchlorates, where our DFT code's match a calculation with all the electrons."}, "notes": ["Sites are numbered by element in the order of the structure's list, and are given only where an element's atoms differ by 0.05 e or more.", "A Bader charge is not an oxidation state: in a salt it's usually smaller, and in an alloy it also counts how the atoms share the space.", "Our own script averages the atoms' charges, and gives any maximum of the density on a bond between two like atoms of a non-metal or metalloid to those atoms.", "Electrons between the atoms, as in an electride, count as an atom's unless the density has a maximum there.", "The values leave out spin–orbit coupling."], "values": {"mean_charges_e": {"Sc": 1.53, "Ni": -0.51, "Sn": -1.02, "Si": -0.25}, "charges_of_unlike_sites_e": {"Sc1": 1.47, "Sc2": 1.56}, "mean_basin_volumes_Å3": {"Sc": 11.0, "Ni": 14.3, "Sn": 26.4, "Si": 15.9}}, "structure": {"cell": {"a": 3.924, "b": 6.699, "c": 13.305}, "sites": [["Sc", "2a", 0, 0, 0], ["Sc", "4j", 0.5, 0, 0.3648], ["Ni", "8l", 0, 0.305, 0.3106], ["Sn", "4h", 0, 0.2064, 0.5], ["Si", "4i", 0, 0, 0.2187]], "relaxed_in": "r²SCAN", "starting_structure": "a calculated one from the Open Quantum Materials Database"}, "ground_state": {"method": "r²SCAN", "program": "our DFT code", "energy_above_hull_meV_per_atom": 38, "magnetic_order": "none"}, "run_times": {"this_property": ["Our DFT code, r²SCAN single point with Bader charges (11 atoms, 540 k-points): 68 s on 4 vCPUs (AMD EPYC)."]}}